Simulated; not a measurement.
{"formula": "Y2PdAg6", "space_group": "C2/m", "property": "relaxed structure and formation energy", "method": {"name": "r²SCAN", "program": "dft", "known_error": "On alloys and other crystals with few anions or none in our tests, it missed measured formation enthalpies by 0.05 eV per atom and volumes by 1.5% on average. Its competing phases and elements may have used any of our builds. Put on one zero, their energies agreed within 0.13 meV per atom in nine of ten, but about one magnetic run in fifty ended in another state."}, "notes": ["A learned potential took the relaxation's first steps, and DFT finished it. No distortion of lower symmetry was looked for, except any that an order of spins or orbitals brings, so the crystal may be unstable against one.", "The hull is built from a list of measured and predicted phases of these elements, in the same method. Most of those were relaxed by a learned potential and then loosely by DFT, which in a few left the potential's cell as it was.", "In our tests the cohesive energies of 22 transition metals missed by 0.4 eV per atom on average, and a compound carries its elements' errors in proportion.", "The states at the Fermi level are averaged over about 0.1 eV.", "A label such as Ag1 counts that element's sites, in the structure's order.", "The formation energy is relative to hcp Y (ferromagnetic in r²SCAN, unlike the real metal; the moments lower that metal by about 40 meV per Y atom), fcc Pd (ferromagnetic in r²SCAN, unlike the real metal; the moments lower that metal by about 10 meV per Pd atom) and fcc Ag.", "Our list of phases has no other structure of this formula, so none was compared."], "structure": {"cell": {"a": 13.581, "b": 3.99, "c": 6.966, "beta": 112.17}, "sites": [["Y", "4i", 0.4413, 0, 0.6889], ["Pd", "2a", 0, 0, 0], ["Ag", "4i", 0.1109, 0, 0.6738], ["Ag", "4i", 0.2307, 0, 0.3226], ["Ag", "4i", 0.3293, 0, 0.0015]], "relaxed_in": "r²SCAN", "before_relaxation": {"source": "a calculated one from the Alexandria database", "space_group": "C2/m", "cell": {"a": 13.646, "b": 4.036, "c": 7.05, "beta": 112.06}, "sites": [["Y", "4i", 0.4417, 0, 0.6893], ["Pd", "2a", 0, 0, 0], ["Ag", "4i", 0.1104, 0, 0.6713], ["Ag", "4i", 0.2303, 0, 0.3231], ["Ag", "4i", 0.3297, 0, 0.0014]]}}, "values": {"formation_energy_eV_per_atom": -0.276, "energy_above_hull_meV_per_atom": 68, "cohesive_energy_eV_per_atom": 3.56, "band_gap_eV": 0.0, "states_at_fermi_level_per_eV_per_atom": 0.38, "unenhanced_sommerfeld_coefficient_mJ_per_K2_per_mol_of_atoms": 0.89, "density_g_per_cm3": 8.85, "volume_Å3_per_atom": 19.42, "magnetic_order": "none", "dimensions_of_bonding": 3, "is_polar": false, "nearest_neighbours_Å": {"Y–Pd": 2.83, "Ag–Ag": 2.89}, "neighbours": {"Y": "2 Pd at 2.83 Å, 9 Ag at 3.03 to 3.09 Å and 1 Y at 3.56 Å", "Pd": "4 Y at 2.83 Å and 8 Ag (4 at 3.06, 2 at 3.09 and 2 at 3.16 Å) [cuboctahedron]", "Ag1": "7 Ag at 2.89 to 3.41 Å, 4 Y (2 at 3.08 and 2 at 3.09 Å) and 1 Pd at 3.16 Å [cuboctahedron]", "Ag2": "8 Ag at 2.89 to 3.41 Å, 3 Y (1 at 3.03 and 2 at 3.05 Å) and 1 Pd at 3.09 Å [cuboctahedron]", "Ag3": "8 Ag at 2.89 to 3.01 Å, 2 Y at 3.05 and 3.09 Å and 2 Pd at 3.06 Å [cuboctahedron]"}, "shortest_distances_of_other_pairs_Å": {"Pd–Pd": 3.99}, "lowest_mixture_of_other_formulas": [{"formula": "Y14Ag51", "space_group": "P-6", "share_of_atoms": 0.819, "formation_energy_eV_per_atom": -0.239, "structure_is_from": "the Materials Project"}, {"formula": "Y2Pd5Ag", "space_group": "Pbam", "share_of_atoms": 0.174, "formation_energy_eV_per_atom": -0.826, "structure_is_by_analogy": true}, {"formula": "YPdAg", "space_group": "Cmcm", "share_of_atoms": 0.007, "formation_energy_eV_per_atom": -0.641, "structure_is_from": "Alexandria"}], "energy_above_that_mixture_meV_per_atom": 68}, "notes_on_the_results": {"notes": ["No lower state came from starting with parallel or opposed spins."]}, "run_times": {"relaxation_and_ground_state": ["The learned potential PET-MAD, first guess at the structure, which DFT may not use (9 atoms): 17 s on 4 vCPUs (AMD EPYC).", "r²SCAN single point, 5 runs (9 atoms): from 14 s (200 k-points, light settings) to 34 s (240 k-points, light settings) on 4 vCPUs, summing to 1.8 min.", "r²SCAN single point, 9 runs: from 9 s (9 atoms, 200 k-points, spin-polarised, light settings) to 31 s (18 atoms, 120 k-points, spin-polarised, light settings) on 16 vCPUs, summing to 2.4 min.", "r²SCAN relaxation (9 atoms, 225 k-points, 6 steps): 9 s on 16 vCPUs (AMD EPYC).", "r²SCAN single point with band energies (9 atoms, 288 k-points, bands at 348 k-points): 14 s on 16 vCPUs (AMD EPYC).", "Together these used 52 vCPU-minutes."]}}